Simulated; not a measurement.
{"step": "N2O* → N2* + O*", "covered_by": "(EtCp)*, 3 in the cell, or 1.9 a nm²", "abbreviations": {"EtCp": "ethylcyclopentadienyl, C7H9"}, "face": "Ru(0001)", "about": "Part of a network of reactions for the thermal atomic layer deposition of Ru on itself. The slab was cut from the crystal at rev-vdW-DF2's lattice (a = 2.711, c = 4.276 Å), and is 6.4 Å thick, with its lowest 50% of atoms held. In rev-vdW-DF2's tests of this slab with Cl, CO and an adatom, a finer k-mesh than the energies' moved an energy of adsorption by up to 0.01 eV (0.5%), a wider cell (where the site was the same) by 0.01 eV (0.6%), and more held layers by 0.07 eV (3.3%), where the percentages are of those energies' mean size.", "method": "Plane-wave PAW DFT in our DFT code. rev-vdW-DF2 made the structures and vibrations, from starts that learned potentials proposed, and r²SCAN+rVV10, optB88-vdW and RPBE are single points on those structures. optB88-vdW is close kin to rev-vdW-DF2, so their agreement shows little. RPBE has no dispersion, so it binds large fragments too weakly, to the slab and to each other. A star marks what is adsorbed. Energies are electronic, with no zero-point energy unless they say so. PET-MAD ran with D3 dispersion. The slab is Ru100, with its lowest 50 atoms held, in a cell of 1.59 nm² by 25 Å, with a dipole correction. Its k-mesh is 2×2 shifted for structures and 3×3 shifted for energies, which are extrapolated from a Gaussian smearing of 0.2 eV. Each energy had a search for lower electronic states. rev-vdW-DF2's also tested for a magnet, and the other methods have spin only where it found one. In a bond or a structure the slab's atoms are marked (s) and the layer's (l), and z is from the slab's highest atom under the layer alone. Atoms count as bonded within 1.22 times the sum of their covalent radii plus 0.1 Å, and hollows of different stacking aren't told apart. Wavenumbers are with the slab held still, so by the reduced mass the stretch of a bond to one of its atoms is too low, by up to about half where that atom is much the lighter. The layer is held still too, so the stretch of a heavy atom's bond to one of its light atoms can be several times too low. The layer's copies are spectators, and whatever the equation names is added to them. Every structure has that same count, which stay whole on the slab but are arranged anew, and its energy is taken against the layer alone, as its own search arranged it, which needn't be the lowest way. What is added can squeeze the spectators into the rest of a small cell, which can cost more than on a wide face at this coverage. Only a metal atom that is added, bare or in a complex, may bond to spectators, and not if one of its ligands is their like. Any other bond to one counts as another species, and so as another step. Whether such a layer would form, or last at a process's temperature, isn't tested here. Each reactant and product is at its lowest found, in a cell of its own with the whole layer. But N2O* was sought by landing the free molecule, so a lower form may lie behind a barrier. A path may pass through such a form, and the values still count from the given one.", "the_layer_alone_in_rev-vdW-DF2": {"copies_by_their_bonds": {"C to 1 Ru (×4); C to 2 Ru": 2, "C to 1 Ru (×5)": 1}}, "search": "The learned potential PET-MAD began 18 scans and 40 guesses with the bonds half made, tried tops in 64 further arrangements of the spectators, and refined the lowest. DFT tried 4 of its lowest paths, and a lower one may exist. Moves between sites, of the spectators too, are taken to be faster than the step.", "known_errors": ["Against 15 barriers of small molecules on Ru, Rh, Ir and NiAl, derived from measurements (three are those of functionals that match molecular beams, one of them RPBE), the mean absolute error was 0.41 eV (46% of the mean size) in rev-vdW-DF2, 0.50 (55%) in r²SCAN+rVV10, 0.35 (39%) in optB88-vdW and 0.16 (18%) in RPBE. On average rev-vdW-DF2 put the 7 from the gas 0.56 eV (77%) too low, the 5 splittings on the surface 0.29 eV (31%) too low and the 3 recombinations 0.28 eV (22%) too high. In rev-vdW-DF2, 29 differences between them of over 0.2 eV (0.87 on average) were 58% off, and 86% had the right sign. So rev-vdW-DF2 missed our pass mark (0.2 eV and 25%, with differences under 50% off and 85% right in sign). RPBE met it. Trends between faces are barely tested. No measured case had a halogen, a precursor or a large ligand, or was on Mo or a silicide.", "That check is of clean faces. Among spectators only two values were checked, water's binding among O on Ru and CO's barrier to burning among O on Rh (with 0.44 of a layer, against the measured 0.5), and the mean absolute error was 0.18 eV (20% of the mean size) in rev-vdW-DF2, 0.33 (37%) in r²SCAN+rVV10, 0.18 (21%) in optB88-vdW and 0.27 (30%) in RPBE. These are too few for a pass.", "A lower arrangement may exist. A fragment that is no step's reactant has seldom had such a start.", "Of 161 random states and tops on covered faces, a search twice as long from another seed found one lower by over 0.1 eV for 29 (18%), by 1.12 eV at most, and only a higher one for 25. It found one for 1 of the 2 that had none.", "In 14 random cases with no spin in the narrower cells, VASP's r²SCAN+rVV10 gave the saddles' heights over their two ends within 0.008 eV of this program's on average (1.0% of their mean size), and 0.04 eV at worst."], "outcome": "The top is a saddle that was converged on DFT's forces, with a negative curvature along its mode. DFT relaxations from its two sides gave the structures before and after it. Those could stop at 0.05 eV/Å, so either may be a shelf and no true minimum. The saddle's mode hardly changes the reacting N–O distance, so it's mainly another motion, such as a turn, a slide or an approach to the slab.", "top_above_the_reactants_eV": {"covered": {"rev-vdW-DF2": 0.58, "r²SCAN+rVV10": 0.64, "optB88-vdW": 0.5, "RPBE": 0.63, "range": "0.14 eV, 24% of their mean size (0.14 eV without RPBE)"}}, "top_above_the_free_molecule_eV": {"covered": {"rev-vdW-DF2": -1.0, "r²SCAN+rVV10": -1.21, "optB88-vdW": -1.07, "RPBE": 0.55, "range": "1.76 eV, 184% of their mean size (0.21 eV without RPBE)", "signs": "differ, but only by RPBE's"}, "clean": {"rev-vdW-DF2": -1.21, "r²SCAN+rVV10": -1.44, "optB88-vdW": -1.17, "RPBE": -0.12}}, "top_above_the_products_eV": {"covered": {"rev-vdW-DF2": 3.06, "r²SCAN+rVV10": 3.23, "optB88-vdW": 3.14, "RPBE": 3.23, "range": "0.17 eV, 5% of their mean size (0.17 eV without RPBE)"}, "clean": {"rev-vdW-DF2": 2.87, "r²SCAN+rVV10": 3.02, "optB88-vdW": 2.99, "RPBE": 3.12}}, "reaction_energy_eV": {"covered": {"rev-vdW-DF2": -2.48, "r²SCAN+rVV10": -2.59, "optB88-vdW": -2.65, "RPBE": -2.6, "range": "0.17 eV, 7% of their mean size (0.17 eV without RPBE)", "signs": "agree"}}, "rise_of_the_top_from_the_clean_face_eV": {"rev-vdW-DF2": 0.2, "r²SCAN+rVV10": 0.23, "optB88-vdW": 0.1, "RPBE": 0.68, "range": "0.58 eV, 192% of their mean size (0.13 eV without RPBE)", "signs": "agree"}, "entrance": "PET-MAD pressed the molecule through the layer onto the slab and lifted it off in several ways, and DFT relaxed only the highest point of the lowest one or two, with the height of its centre held and springs that keep its bonds from stretching far, which can raise it. A point whose layer then moved by over 0.8 Å is passed over, so the easiest way in may be lower. It lay 6.6 Å from the slab, and at 0.04 eV against the free molecule in rev-vdW-DF2. So no clear barrier over the gas was seen, but the potential may hide one further in. The layer moved by up to 0.4 Å in that relaxation, so a point further in may lie higher.", "rates": {"about": "By transition-state theory, at kT/h over the highest in free energy of the top and the two sides, with no tunnelling, diffusion or count of equivalent paths. Where two fragments meet, a constant is per site, and is to be multiplied by both coverages. The adsorbate's atoms vibrate harmonically on a rigid slab, with imaginary modes and those under 50 cm⁻¹ raised to that, which understates the entropy of what is loosely bound. They leave out the layer's own vibrations and the entropy of its arrangements.", "°C": [200, 300, 400], "forward": {"rev-vdW-DF2_zero_point_change_to_the_top_eV": -0.01, "rev-vdW-DF2_prefactor_over_the_top_at_300_°C_per_s": "1.2e+13", "log10_rate_constant_per_s": {"rev-vdW-DF2": [7.0, 8.1, 8.8], "r²SCAN+rVV10": [6.3, 7.5, 8.4], "optB88-vdW": [7.9, 8.8, 9.5], "RPBE": [6.4, 7.6, 8.4], "range": [1.6, 1.3, 1.1], "range_without_RPBE": [1.6, 1.3, 1.1]}}, "backward": {"rev-vdW-DF2_zero_point_change_to_the_top_eV": -0.04, "rev-vdW-DF2_prefactor_over_the_top_at_300_°C_per_s": "2.6e+12", "log10_rate_constant_per_s": {"rev-vdW-DF2": [-19.8, -14.2, -10.2], "r²SCAN+rVV10": [-21.6, -15.7, -11.5], "optB88-vdW": [-20.7, -14.9, -10.8], "RPBE": [-21.6, -15.7, -11.5], "range": [1.8, 1.5, 1.3], "range_without_RPBE": [1.8, 1.5, 1.3]}}, "from_the_gas": {"about": "Of an ideal gas that is trapped at every collision, and then either leaves or takes this step, on 15 sites a nm². It assumes a free way to where the path begins, which may be a ready hole in the layer, so the real chance may be orders of magnitude lower.", "collisions_per_site_and_s_at_10_Pa": [12000.0, 11000.0, 10000.0], "log10_chance_per_collision_if_the_way_in_is_free": {"rev-vdW-DF2": [0.0, 0.0, 0.0], "r²SCAN+rVV10": [0.0, 0.0, 0.0], "optB88-vdW": [0.0, 0.0, 0.0], "RPBE": [-9.5, -8.4, -7.7], "range": [9.5, 8.4, 7.7], "range_without_RPBE": [0.0, 0.0, 0.0]}}}, "in_rev-vdW-DF2": {"apart": {"N2O*": "N to 3 Ru; N to 1 Ru; O to 1 Ru", "N2*": "N to 1 Ru", "O*": "O to 3 Ru"}, "along_the_path": {"before": {"eV_against_the_top_on_the_structures_mesh": -0.2, "parting_N2–O3_Å": 1.39, "bonded": "N to 3 Ru; N to 1 Ru; O to 1 Ru"}, "top": {"eV_against_the_top_on_the_structures_mesh": 0.0, "parting_N2–O3_Å": 1.34, "bonded": "N to 2 Ru; O to 1 Ru"}, "after": {"eV_against_the_top_on_the_structures_mesh": -2.68, "parting_N2–O3_Å": 3.53, "bonded": "N to 1 Ru; O to 3 Ru"}}, "at_the_top": {"bonds_to_the_slab_Å": {"N1–Ru(s)": [2.02, 2.23], "O3–Ru(s)": [2.1]}, "own_bonds_Å": {"N1–N2": 1.28, "N2–O3": 1.34}, "bader_charge_e": -1.04, "bader_charges_e": {"N1": -0.56, "N2": 0.12, "O3": -0.59}, "work_function_eV": {"the_layer_alone": 3.76, "with_it": 3.9}, "wavenumbers_cm-1": "68 156 177 197 319 411 707 829 1143", "to_the_nearest_spectators_Å": ["N2–H(l) 2.41", "N1–H(l) 2.96", "N1–H(l) 3.32"], "structure_Å": "N1 0.00 0.00 1.47; N2 0.59 0.75 2.33; O3 1.80 1.22 2.01; Ru(s) 0.85 -0.85 -0.14; Ru(s) -0.54 1.44 -0.14; Ru(s) 2.20 1.44 -0.05; H(l) -1.09 2.47 2.36; H(l) -1.07 -2.57 2.47; H(l) -3.08 -0.82 2.39"}}, "notes": ["Some of the clean face's values are from a cell of another width."], "doubts": ["Some of these results are doubtful; see the notes after them."], "notes_on_the_results": {"doubts": ["On a rigid slab the saddle has no imaginary mode, so its lowest one is left out of the rates."]}, "run_times": ["a search for a fragment's layers with the learned potential PET-MAD (244 atoms): 4,527 s on 16 vCPUs (AMD EPYC).", "anneals by molecular dynamics, and relaxations with a learned potential, and not DFT (148 atoms): 138 s on one shared H100.", "relaxations with a learned potential, and not DFT (148 atoms): 2 s on one shared H100.", "rev-vdW-DF2 relaxation of a slab in our DFT code, 4 runs (148 atoms): 525 to 856 s each on 16 vCPUs (AMD EPYC).", "rev-vdW-DF2 single point on a slab in our DFT code, with a search for lower electronic states, 4 runs (148 to 151 atoms): 71 to 1,252 s each on 16 vCPUs (AMD EPYC).", "a search for a fragment's poses with the learned potential PET-MAD (103 atoms): 631 s on 16 vCPUs (AMD EPYC).", "a search for a step's saddles with the learned potential PET-MAD, 2 runs (103 to 151 atoms): 1,163 to 2,241 s each on 16 vCPUs (Intel Xeon).", "a search for a fragment's poses among spectators with the learned potential PET-MAD (151 atoms): 1,243 s on 16 vCPUs (AMD EPYC).", "rev-vdW-DF2 search for a saddle and its ends in our DFT code, with the learned potential PET-MAD choosing the steps (151 atoms): 4,081 s on 16 vCPUs (Intel Xeon).", "r²SCAN+rVV10 single point on a slab in our DFT code, with a search for lower electronic states, 2 runs (148 to 151 atoms): 371 to 572 s each on 16 vCPUs (AMD EPYC).", "optB88-vdW single point on a slab in our DFT code, with a search for lower electronic states, 2 runs (148 to 151 atoms): 136 to 160 s each on 16 vCPUs (AMD EPYC).", "RPBE single point on a slab in our DFT code, with a search for lower electronic states, 2 runs (148 to 151 atoms): 97 to 129 s each on 16 vCPUs (AMD EPYC, Intel Xeon).", "rev-vdW-DF2 force constants of an adsorbate by finite differences in our DFT code (151 atoms): 707 s on 16 vCPUs (AMD EPYC)."]}